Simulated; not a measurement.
{"formula": "Ca3YPd8", "space_group": "R3m", "property": "optical response and colour of a metal", "method": {"name": "r²SCAN", "program": "dft", "known_error": "In our tests on 21 metals, its reflectance near 633 nm missed the measured one by 4 percentage points in the median, but by 19 to 28 in copper, TiN and AuAl₂, and in an earlier test by 38 in VN."}, "notes": ["The spectrum is that of independent particles, without local fields or spin–orbit coupling. The free electrons' damping isn't calculated, but taken as 0.1 eV. The transitions between bands are smeared by 0.1 eV, and their lifetimes, which would smooth peaks and dips, are left out.", "A reflectance is a flat surface's at normal incidence, and the colour is that of its mirror reflection in daylight. They and ε are means over polarisations. The film is free-standing and has that mean ε, and the sunlight is AM1.5G. The sphere is far smaller than the wavelength, and a value for a range is a mean over photon energy.", "The lowest plasmon is taken as the first energy at which ε₁ rises through zero with an ε₂ under 2, or under 5 if that zero is sharp. The strongest peak of energy loss can lie far higher. Over 8 eV ε₁ often grazes zero, so the plasmon can be many eV wide, and another zero could have counted. Its energy hasn't been tested against measurement."], "structure": {"cell": {"a": 5.422, "c": 26.547}, "sites": [["Ca", "3a", 0, 0, 0], ["Ca", "3a", 0, 0, 0.1236], ["Ca", "3a", 0, 0, 0.4956], ["Y", "3a", 0, 0, 0.6222], ["Pd", "3a", 0, 0, 0.3103], ["Pd", "3a", 0, 0, 0.8103], ["Pd", "9b", 0.1658, 0.8342, 0.8947], ["Pd", "9b", 0.1676, 0.8324, 0.3925]], "relaxed_in": "r²SCAN", "starting_structure": "a calculated one from the Alexandria database"}, "values": {"unscreened_plasma_energy_of_free_electrons_eV": 3.61, "least_unscreened_plasma_energy_over_polarisations_eV": 3.46, "polarisation_of_plasmon_and_onset": "none, as they are those of the mean ε", "lowest_plasmon_eV": 8.79, "interband_onset_eV": null, "reflectance_percent": {"450 nm": 51, "550 nm": 55, "633 nm": 58, "650 nm": 59}, "permittivity_at_633_nm": {"ε1": -5.5, "ε2": 17}, "interband_ε2": {"0.5 eV": 39, "0.75 eV": 55, "1 eV": 32, "1.25 eV": 28, "1.5 eV": 29, "2 eV": 16, "3 eV": 11, "5 eV": 5.2}, "plasmonic_quality_−ε1/ε2_at_633_nm": 0.32, "colour_CIELAB": {"L*": 79, "a*": 1, "b*": 4, "C*": 4}, "sunlight_absorbed_by_an_opaque_piece_percent": 40, "daylight_through_a_10_nm_film_percent": 29, "width_of_hyperbolic_range_eV": 0.0, "absorption_of_a_small_sphere_in_water_um2_per_um3": {"400 to 700 nm": 20, "700 to 1350 nm": 5.1}, "mean_interband_ε2_from_800_to_2500_nm": 37}, "ground_state": {"method": "r²SCAN", "program": "dft", "energy_above_hull_meV_per_atom": 29, "magnetic_order": "none"}, "notes_on_the_results": {"notes": ["The free electrons' plasma energy is 3.61 eV (3.7 across c and 3.5 along c). The mean ε₁ first rises through zero at 0.64 eV, but with an ε₂ of 51 that is too damped to count as a plasmon. The lowest zero that is sharp, or has little loss, is the plasmon at 8.79 eV.", "The mean ε₂ of the transitions between bands is already over 1 at 0.3 eV, the lowest energy that is looked at, so no onset is given. A clear window, in which it stays under 1 just above the plasmon, is looked for only where the plasmon lies under 5 eV.", "The absorption of a small sphere of it in water has no strong, clear peak between 0.5 and 5 eV, but rises to 91 μm² per μm³ by 5 eV. The sphere's plasmon needs ε₁ near −3.5 and a small ε₂.", "From 1.24 eV to 1.32 eV, ε₁ is negative for one polarisation and positive for another, and that is the widest of several such stretches. But to count as hyperbolic it has to be larger in size than ε₂ in both, and no such range is 0.05 eV wide. Within that stretch it comes nearest at 1.26 eV, where ε is 0.45 + 29i across c and −0.38 + 29i along c."]}, "run_times": {"this_property": ["r²SCAN single point with independent-particle optics (12 atoms, 256 k-points, 220 bands, k·p interpolation between the k-points): 96 s on 4 vCPUs (AMD EPYC)."]}}